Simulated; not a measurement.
{"formula": "HfSiO4", "space_group": "I4_1/amd", "property": "Raman spectrum", "method": {"name": "harmonic modes at Γ, from force constants, Born charges and Raman tensors by perturbation theory in r²SCAN, with Placzek's formula for a powder's areas at 532 nm and 300 K, off resonance", "program": "The DFT code, with our own scripts for the modes, their symmetries and their areas", "known_error": "In our tests on 40 insulators, half of 110 measured Raman lines were met within 1.4%, and nine in ten within 7%; the line of largest area was the one that is measured strongest in 8 of 10 crystals (whose spectra we took from memory), and no efficiency was set against a measured one."}, "notes": ["Strongest means of largest area. Widths aren't calculated, and a narrow line may stand taller.", "The values leave out spin–orbit coupling.", "The remaining notes are on the crystal's structure and ground state.", "The gap in r²SCAN is typically 20 to 30% too narrow, by our tests."], "caution": "Some of these results are doubtful; see the notes after them.", "values": {"lines_allowed_by_symmetry": 12, "strongest_line_cm-1": 1026, "strongest_line_percent_of_area": 31, "strongest_line_efficiency_1e-9_per_cm_per_sr": 64, "total_efficiency_1e-9_per_cm_per_sr": 210, "lines": [{"frequency_cm-1": 154, "symmetry": "B1g", "area_percent_of_strongest": 9, "kinetic_energy_and_motion": "Hf 99%"}, {"frequency_cm-1": 211, "symmetry": "Eg", "area_percent_of_strongest": 30, "kinetic_energy_and_motion": "O 93%; turns SiO₄ groups"}, {"frequency_cm-1": 344, "symmetry": "Eg", "area_percent_of_strongest": 89, "kinetic_energy_and_motion": "O 61%, Si 28%; shifts SiO₄ groups"}, {"frequency_cm-1": 398, "symmetry": "B1g", "area_percent_of_strongest": 2, "kinetic_energy_and_motion": "O 67%, Si 32%; shifts SiO₄ groups"}, {"frequency_cm-1": 443, "symmetry": "A1g", "area_percent_of_strongest": 64, "kinetic_energy_and_motion": "O 100%; bends SiO₄ groups"}, {"frequency_cm-1": 982, "symmetry": "A1g", "area_percent_of_strongest": 28, "kinetic_energy_and_motion": "O 100%; stretches Si–O symmetrically"}, {"frequency_cm-1": 1026, "symmetry": "B1g", "area_percent_of_strongest": 100, "kinetic_energy_and_motion": "O 66%, Si 34%; stretches Si–O antisymmetrically"}], "other_lines_cm-1": [166, 269, 545, 641, 935], "optical_modes_by_where_symmetry_allows_them": {"Raman": "2A1g + 4B1g + B2g + 5Eg", "infrared": "3A2u + 4Eu", "neither Raman nor infrared": "A1u + A2g + B1u + 2B2u"}, "mean_electronic_permittivity": 3.7}, "measured": ["The measured highest Raman-active phonon that isn't an LO mode is 1022 cm⁻¹, at room temperature, by Raman spectroscopy, on a powder (Manoun et al., American Mineralogist, 2006).", "A measured frequency includes anharmonicity, which a harmonic one leaves out, and a mode that the measurement doesn't see can lie higher.", "Measured on HfSiO4 (phase not stated): electronic permittivity 3.8."], "structure": {"origin_choice": 2, "cell": {"a": 6.582, "c": 5.971}, "sites": [["Hf", "4a", 0, 0.75, 0.125], ["Si", "4b", 0, 0.25, 0.375], ["O", "16h", 0, 0.0654, 0.1949]], "relaxed_in": "r²SCAN", "starting_structure": "a measured one from the Crystallography Open Database"}, "ground_state": {"method": "r²SCAN", "program": "dft", "energy_above_hull_meV_per_atom": 0, "magnetic_order": "none"}, "notes_on_the_results": {"notes": ["Of the 12 lines, 7 are described in full. What is described has about 99% of the area, and takes in every line that has 3% of the strongest one's area or more.", "This crystal's measured lines, matched by symmetry and order, are from Neumann et al. (PMC11007697).", "The line at 344 cm⁻¹ is 89% as strong as the strongest, so a small error could make them change places.", "A separate calculation of its harmonic spectrum, by frozen waves, found no imaginary mode at its own wavevectors."]}, "run_times": {"this_property": ["r²SCAN DFPT Γ-point phonons, permittivity and Born charges with their ground state (12 atoms, 4×4×4 k-mesh): 2.5 min on 16 vCPUs (AMD EPYC).", "r²SCAN DFPT Raman tensors and χ⁽²⁾ with their ground state (12 atoms, 3×3×3 k-mesh, 4×4×4 k-mesh for the field's response in a reduced basis): 2.2 min on 16 vCPUs (AMD EPYC).", "Together these used 75 vCPU-minutes."]}}